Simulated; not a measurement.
{"material": "Sb(0001) on CaSnO₃(001) (orthorhombic perovskite structure)", "family": "metal films on oxides and halides", "design": {"metal": "Sb(0001)", "substrate": "CaSnO3(001)"}, "interface": "Sb(0001) on CaSnO₃(001) (orthorhombic perovskite structure)", "metal_structure": "α-arsenic", "model": "A clean film on a clean face, at 0 K. It is strained to a common cell with at least six of its atoms to a layer, and never to a smaller one or a multiple of that, even where the two lattices match, so it usually meets the face at many different sites. The work of adhesion is the work to part them, or twice the metal's surface energy if that is less. The contact angle follows from it by the Young–Dupré equation.", "method": "r²SCAN+rVV10 with PAW at 450 eV, in the DFT code. The learned potential PET-MAD searched for the face's reconstruction and the film's placing, and DFT relaxed the lowest that it found, with the ceramic's lower half held and the film's outer layers rigid. There is no dipole correction. Each material's crystal and surface energy, and an insulator's band edges, were calculated once beforehand, and aren't among this design's timed runs.", "check_against_measurements": {"summary": "The work of adhesion was compared with published wetting, mostly read at second hand (Harding 1970, Ogino 1973, Li 1992, Gladkikh 2015, and others). Nearly all is of liquid drops, whose works were divided by 0.78, the median ratio of the liquids' measured tensions to the calculated surface energies. On 46 pairs, changes were 0.73 J/m² off, against 0.84 for predicting none, but changes of substrate alone were no better than predicting none, and Fe, Co and Ni on silica came out about 1 J/m² too low. So the least change is supported only for a change of metal. A single contact angle, fitted to all pairs, does better, at 0.60. Pairs that reacted in the laboratory were left out, though some are allowed here, such as Ti on MgO. The angle was not scored, and the height and the barrier are unchecked. Three pairs that were found later, on Y₂O₃ and BaTiO₃, were missed by 0.4 to 0.6 J/m², and leave those figures nearly as they are. Only 16 of the listed crystals were compared, so the rest are unchecked, as are films of Sb, Bi and compounds.", "properties": {"work of adhesion": {"bar": "missed, with an error in a change of 0.73 J/m² where at most 0.45 was allowed, and 73% of signs right where 80% were needed", "least_change_taken_as_resolved": "0.8 J/m²"}}, "failed": {"a work of adhesion's change between two substrates": "an error in a change of 0.68 J/m², against a bar of 0.45 and 0.60 for predicting no change"}}, "warnings": ["A barrier below about 1 eV may be no barrier at all, since r²SCAN's Fermi level stops near its own conduction edge, which lies up to 0.8 eV below HSE06's."], "work_of_adhesion_J_per_m2": 0.43, "work_to_part_J_per_m2": 0.43, "work_to_part_before_sides_relax_J_per_m2": 0.61, "work_to_part_by_PET_MAD_J_per_m2": 0.28, "given_back_as_sides_relax_J_per_m2": {"film": 0.05, "ceramic": 0.12}, "contact_angle_degrees": 65, "metal_surface_energy_J_per_m2": 0.3, "ceramic_surface_energy_mean_of_both_faces_J_per_m2": 1.63, "first_layer_above_highest_ceramic_atom_angstrom": 2.09, "first_layer_to_nearest_ceramic_atom": {"Sb–O": {"least_angstrom": 2.14, "mean_angstrom": 2.74, "film_atoms": 8, "film_atoms_near_the_least": 3, "near_means_within_angstrom": 0.35}, "Sb–Ca": {"least_angstrom": 3.33, "mean_angstrom": 3.81, "film_atoms": 8, "film_atoms_near_the_least": 4, "near_means_within_angstrom": 0.35}, "Sb–Sn": {"least_angstrom": 3.13, "mean_angstrom": 3.53, "film_atoms": 8, "film_atoms_near_the_least": 4, "near_means_within_angstrom": 0.35}}, "in_the_top_angstrom_of_a_cell_of_the_bare_face": "3 O, 2 Ca and 2 Sn", "area_angstrom2": 133.9, "film_principal_strains": [0.0499, -0.0173], "angle_as_laid_between_film_shortest_in_plane_bond_and_face_shortest_repeat_degrees": 0.0, "k_mesh": [3, 2, 1], "electron_barrier_with_HSE06_edges_eV": 0.82, "ceramic_HSE06_gap_on_its_mesh_eV": 4.28, "barrier_range_over_the_middle_atoms_eV": 0.49, "barrier_definition": "The bulk's HSE06 conduction edge, lined up on the electrostatic potential at the slab's middle atoms, less the slab's r²SCAN+rVV10 Fermi level. The range is the span of those atoms' line-ups. That span is between single sites of a thin, relaxed slab, and isn't the mean's error. In 173 test designs the innermost atoms alone moved the mean by at most about 0.25 eV.", "bulk_HSE06_and_r2SCAN_edges_seconds_on_16_CPUs": 194, "crystals": ["CaSnO₃ is indexed in Pnma, with a = 5.670 Å, b = 7.870 Å, c = 5.498 Å, as DFT relaxed it. It started from the Crystallography Open Database's entry 9015404, which PET-MAD relaxed first.", "Sb is indexed in R-3m, with a = 4.328 Å, c = 11.344 Å, as DFT relaxed it. It started from the Crystallography Open Database's entry 9009655, which PET-MAD relaxed first."], "structure_relaxed_by_PET_MAD": {"cell_angstrom": [[0.0, 7.87, 0.0], [-17.011, 0.0, 0.0], [0.0, 0.0, 32.401]], "elements": ["O", "O", "O", "O", "O", "O", "O", "O", "O", "Ca", "Ca", "Ca", "Sn", "Sn", "Sn", "Sn", "Sn", "Sn", "Ca", "Ca", "Ca", "O", "O", "O", "O", "O", "O", "O", "O", "O", "O", "O", "O", "O", "O", "O", "O", "O", "O", "Ca", "Ca", "Ca", "Sn", "Sn", "Sn", "Sn", "Sn", "Sn", "Ca", "Ca", "Ca", "O", "O", "O", "O", "O", "O", "O", "O", "O", "O", "O", "O", "O", "O", "O", "O", "O", "O", "Ca", "Ca", "Ca", "Sn", "Sn", "Sn", "Sn", "Sn", "Sn", "Ca", "Ca", "Ca", "O", "O", "O", "O", "O", "O", "O", "O", "O", "O", "O", "O", "O", "O", "O", "O", "O", "O", "Ca", "Ca", "Ca", "Sn", "Sn", "Sn", "Sn", "Sn", "Sn", "Ca", "Ca", "Ca", "O", "O", "O", "O", "O", "O", "O", "O", "O", "Sb", "Sb", "Sb", "Sb", "Sb", "Sb", "Sb", "Sb", "Sb", "Sb", "Sb", "Sb", "Sb", "Sb", "Sb", "Sb", "Sb", "Sb", "Sb", "Sb", "Sb", "Sb", "Sb", "Sb", "Sb", "Sb", "Sb", "Sb", "Sb", "Sb", "Sb", "Sb", "Sb", "Sb", "Sb", "Sb", "Sb", "Sb", "Sb", "Sb", "Sb", "Sb", "Sb", "Sb", "Sb", "Sb", "Sb", "Sb"], "positions_angstrom": [[-6.634, 3.852, 5.5], [-0.964, 3.852, 5.5], [-12.305, 3.852, 5.5], [-6.635, 0.076, 5.5], [-0.964, 0.076, 5.5], [-12.305, 0.076, 5.5], [-8.803, 5.898, 5.722], [-3.133, 5.898, 5.722], [-14.474, 5.898, 5.722], [-11.221, 1.964, 6.239], [-5.551, 1.964, 6.239], [-16.891, 1.964, 6.239], [-8.333, 7.784, 6.45], [-2.663, 7.784, 6.45], [-14.003, 7.784, 6.45], [-8.333, 4.014, 6.45], [-2.663, 4.014, 6.45], [-14.003, 4.014, 6.45], [-5.526, 5.899, 5.983], [-16.866, 5.899, 5.983], [-11.196, 5.899, 5.983], [-8.83, 1.964, 6.548], [-3.16, 1.964, 6.548], [-14.5, 1.964, 6.548], [-10.155, 4.284, 7.424], [-4.485, 4.284, 7.424], [-15.825, 4.284, 7.424], [-10.155, 7.514, 7.425], [-4.485, 7.514, 7.425], [-15.825, 7.514, 7.425], [-7.462, 4.288, 8.237], [-1.792, 4.288, 8.237], [-13.132, 4.288, 8.237], [-7.462, 7.512, 8.238], [-1.792, 7.512, 8.238], [-13.133, 7.512, 8.238], [-5.923, 1.965, 8.521], [-0.253, 1.965, 8.521], [-11.593, 1.965, 8.521], [-8.822, 5.899, 9.153], [-3.151, 5.899, 9.153], [-14.492, 5.899, 9.153], [-11.323, 0.006, 9.113], [-5.653, 0.006, 9.113], [-16.993, 0.006, 9.113], [-11.323, 3.926, 9.112], [-5.653, 3.926, 9.112], [-16.994, 3.926, 9.112], [-8.233, 1.966, 9.19], [-2.563, 1.966, 9.19], [-13.903, 1.966, 9.19], [-11.106, 5.901, 9.661], [-5.436, 5.901, 9.661], [-16.776, 5.901, 9.661], [-9.644, 3.507, 10.229], [-3.973, 3.507, 10.229], [-15.314, 3.507, 10.229], [-9.644, 0.428, 10.229], [-3.973, 0.428, 10.229], [-15.314, 0.428, 10.229], [-6.769, 3.514, 10.861], [-1.114, 3.504, 10.851], [-12.447, 3.528, 10.858], [-6.787, 0.413, 10.839], [-1.099, 0.407, 10.868], [-12.456, 0.425, 10.852], [-8.259, 5.897, 11.406], [-2.578, 5.894, 11.409], [-13.942, 5.911, 11.413], [-11.068, 1.958, 11.86], [-5.391, 1.934, 11.846], [-16.732, 1.985, 11.857], [-8.497, 0.004, 11.9], [-2.825, 0.002, 11.915], [-14.144, 0.016, 11.929], [-8.489, 3.916, 11.906], [-2.802, 3.922, 11.922], [-14.174, 3.932, 11.911], [-5.936, 5.92, 11.867], [-0.253, 5.936, 11.88], [-11.61, 5.866, 11.884], [-8.759, 1.959, 12.502], [-3.09, 1.968, 12.521], [-14.431, 1.972, 12.513], [-10.212, 4.351, 12.963], [-4.534, 4.376, 12.949], [-15.971, 4.304, 12.876], [-10.279, 7.481, 12.87], [-4.602, 7.505, 12.892], [-15.864, 7.453, 12.998], [-7.377, 4.216, 13.644], [-1.711, 4.2, 13.735], [-13.008, 4.255, 13.617], [-7.319, 7.573, 13.618], [-1.679, 7.54, 13.631], [-13.047, 7.594, 13.713], [-5.897, 1.995, 14.438], [-0.267, 1.944, 14.426], [-11.578, 1.968, 14.388], [-8.405, 5.929, 14.845], [-2.694, 5.937, 14.948], [-14.048, 5.848, 14.923], [-11.178, 7.808, 14.641], [-5.538, 7.787, 14.668], [-16.907, 7.822, 14.656], [-11.224, 3.989, 14.66], [-5.574, 4.009, 14.595], [-16.86, 3.992, 14.666], [-8.3, 1.904, 14.719], [-2.667, 1.944, 14.746], [-13.953, 2.012, 14.728], [-11.582, 5.9, 15.312], [-5.973, 5.852, 15.327], [-0.231, 5.948, 15.358], [-9.513, 3.733, 15.712], [-3.89, 3.842, 15.786], [-15.104, 3.808, 15.572], [-9.389, 0.058, 15.552], [-3.81, 0.073, 15.622], [-15.187, 0.184, 15.812], [-2.151, 8.069, 17.771], [-0.182, 11.817, 17.804], [-6.505, 8.094, 17.79], [-4.409, 11.934, 17.86], [-10.854, 8.099, 17.774], [-8.626, 12.019, 17.708], [-15.026, 7.998, 17.911], [-12.779, 11.886, 17.775], [-2.226, 13.3, 19.241], [-0.139, 9.35, 19.39], [-6.573, 13.529, 19.378], [-4.324, 9.311, 19.266], [-10.731, 13.353, 19.208], [-8.67, 9.441, 19.192], [-15.009, 13.118, 19.198], [-12.837, 9.459, 19.395], [-2.234, 10.829, 21.61], [-0.108, 6.894, 21.61], [-6.487, 10.829, 21.61], [-4.36, 6.894, 21.61], [-10.74, 10.829, 21.61], [-8.613, 6.894, 21.61], [-14.992, 10.829, 21.61], [-12.866, 6.894, 21.61], [-2.234, 8.205, 23.12], [-0.108, 12.14, 23.12], [-6.487, 8.205, 23.12], [-4.36, 12.14, 23.12], [-10.74, 8.205, 23.12], [-8.613, 12.14, 23.12], [-14.992, 8.205, 23.12], [-12.866, 12.14, 23.12], [-2.234, 13.452, 25.391], [-0.108, 9.517, 25.391], [-6.487, 13.452, 25.391], [-4.36, 9.517, 25.391], [-10.74, 13.452, 25.391], [-8.613, 9.517, 25.391], [-14.992, 13.452, 25.391], [-12.866, 9.517, 25.391], [-2.234, 10.829, 26.901], [-0.108, 6.894, 26.901], [-6.487, 10.829, 26.901], [-4.36, 6.894, 26.901], [-10.74, 10.829, 26.901], [-8.613, 6.894, 26.901], [-14.992, 10.829, 26.901], [-12.866, 6.894, 26.901]]}, "structure_relaxed_by_DFT": {"cell_angstrom": [[0.0, 7.87, 0.0], [-17.011, 0.0, 0.0], [0.0, 0.0, 32.401]], "elements": ["O", "O", "O", "O", "O", "O", "O", "O", "O", "Ca", "Ca", "Ca", "Sn", "Sn", "Sn", "Sn", "Sn", "Sn", "Ca", "Ca", "Ca", "O", "O", "O", "O", "O", "O", "O", "O", "O", "O", "O", "O", "O", "O", "O", "O", "O", "O", "Ca", "Ca", "Ca", "Sn", "Sn", "Sn", "Sn", "Sn", "Sn", "Ca", "Ca", "Ca", "O", "O", "O", "O", "O", "O", "O", "O", "O", "O", "O", "O", "O", "O", "O", "O", "O", "O", "Ca", "Ca", "Ca", "Sn", "Sn", "Sn", "Sn", "Sn", "Sn", "Ca", "Ca", "Ca", "O", "O", "O", "O", "O", "O", "O", "O", "O", "O", "O", "O", "O", "O", "O", "O", "O", "O", "Ca", "Ca", "Ca", "Sn", "Sn", "Sn", "Sn", "Sn", "Sn", "Ca", "Ca", "Ca", "O", "O", "O", "O", "O", "O", "O", "O", "O", "Sb", "Sb", "Sb", "Sb", "Sb", "Sb", "Sb", "Sb", "Sb", "Sb", "Sb", "Sb", "Sb", "Sb", "Sb", "Sb", "Sb", "Sb", "Sb", "Sb", "Sb", "Sb", "Sb", "Sb", "Sb", "Sb", "Sb", "Sb", "Sb", "Sb", "Sb", "Sb", "Sb", "Sb", "Sb", "Sb", "Sb", "Sb", "Sb", "Sb", "Sb", "Sb", "Sb", "Sb", "Sb", "Sb", "Sb", "Sb"], "positions_angstrom": [[-6.634, 3.852, 5.5], [-0.964, 3.852, 5.5], [-12.305, 3.852, 5.5], [-6.635, 0.076, 5.5], [-0.964, 0.076, 5.5], [-12.305, 0.076, 5.5], [-8.803, 5.898, 5.722], [-3.133, 5.898, 5.722], [-14.474, 5.898, 5.722], [-11.221, 1.964, 6.239], [-5.551, 1.964, 6.239], [-16.891, 1.964, 6.239], [-8.333, 7.784, 6.45], [-2.663, 7.784, 6.45], [-14.003, 7.784, 6.45], [-8.333, 4.014, 6.45], [-2.663, 4.014, 6.45], [-14.003, 4.014, 6.45], [-5.526, 5.899, 5.983], [-16.866, 5.899, 5.983], [-11.196, 5.899, 5.983], [-8.83, 1.964, 6.548], [-3.16, 1.964, 6.548], [-14.5, 1.964, 6.548], [-10.155, 4.284, 7.424], [-4.485, 4.284, 7.424], [-15.825, 4.284, 7.424], [-10.155, 7.514, 7.425], [-4.485, 7.514, 7.425], [-15.825, 7.514, 7.425], [-7.462, 4.288, 8.237], [-1.792, 4.288, 8.237], [-13.132, 4.288, 8.237], [-7.462, 7.512, 8.238], [-1.792, 7.512, 8.238], [-13.133, 7.512, 8.238], [-5.923, 1.965, 8.521], [-0.253, 1.965, 8.521], [-11.593, 1.965, 8.521], [-8.822, 5.899, 9.153], [-3.151, 5.899, 9.153], [-14.492, 5.899, 9.153], [-11.323, 0.006, 9.113], [-5.653, 0.006, 9.113], [-16.993, 0.006, 9.113], [-11.323, 3.926, 9.112], [-5.653, 3.926, 9.112], [-16.994, 3.926, 9.112], [-8.233, 1.966, 9.19], [-2.563, 1.966, 9.19], [-13.903, 1.966, 9.19], [-11.106, 5.901, 9.661], [-5.436, 5.901, 9.661], [-16.776, 5.901, 9.661], [-9.644, 3.507, 10.229], [-3.973, 3.507, 10.229], [-15.314, 3.507, 10.229], [-9.644, 0.428, 10.229], [-3.973, 0.428, 10.229], [-15.314, 0.428, 10.229], [-6.792, 3.49, 10.822], [-1.126, 3.493, 10.813], [-12.462, 3.505, 10.82], [-6.799, 0.432, 10.814], [-1.12, 0.43, 10.825], [-12.467, 0.442, 10.819], [-8.254, 5.896, 11.372], [-2.587, 5.896, 11.365], [-13.922, 5.907, 11.374], [-11.056, 1.963, 11.863], [-5.389, 1.947, 11.863], [-16.729, 1.981, 11.855], [-8.486, -0.001, 11.914], [-2.824, -0.0, 11.906], [-14.144, 0.008, 11.921], [-8.48, 3.919, 11.916], [-2.803, 3.927, 11.917], [-14.163, 3.933, 11.907], [-5.957, 5.915, 11.906], [-0.29, 5.908, 11.91], [-11.624, 5.872, 11.904], [-8.741, 1.956, 12.507], [-3.07, 1.968, 12.496], [-14.419, 1.97, 12.488], [-10.236, 4.316, 12.887], [-4.574, 4.317, 12.866], [-15.945, 4.306, 12.844], [-10.28, 7.495, 12.831], [-4.603, 7.516, 12.851], [-15.898, 7.478, 12.9], [-7.336, 4.259, 13.609], [-1.646, 4.287, 13.617], [-12.981, 4.269, 13.578], [-7.301, 7.513, 13.592], [-1.667, 7.507, 13.579], [-13.03, 7.552, 13.652], [-5.903, 1.972, 14.371], [-0.27, 1.959, 14.331], [-11.582, 1.955, 14.342], [-8.332, 5.906, 14.937], [-2.643, 5.915, 14.975], [-14.017, 5.839, 14.939], [-11.164, 7.801, 14.613], [-5.507, 7.795, 14.648], [-16.899, 7.828, 14.597], [-11.196, 3.983, 14.63], [-5.515, 3.98, 14.591], [-16.834, 3.989, 14.641], [-8.29, 1.925, 14.756], [-2.628, 1.931, 14.733], [-13.932, 2.013, 14.711], [-11.584, 5.898, 15.264], [-5.878, 5.856, 15.28], [-0.19, 5.945, 15.294], [-9.502, 3.752, 15.64], [-3.736, 3.819, 15.614], [-15.064, 3.808, 15.512], [-9.385, 0.053, 15.532], [-3.763, 0.076, 15.563], [-15.186, 0.199, 15.677], [-2.126, 8.012, 17.698], [-0.197, 11.757, 17.747], [-6.479, 8.023, 17.822], [-4.605, 11.874, 17.705], [-10.832, 8.103, 17.776], [-8.478, 12.033, 17.775], [-14.85, 7.98, 17.79], [-12.776, 11.882, 17.807], [-2.359, 13.159, 19.075], [-0.032, 9.219, 19.281], [-6.503, 13.447, 19.462], [-4.269, 9.297, 19.195], [-10.677, 13.318, 19.197], [-8.633, 9.404, 19.196], [-15.048, 13.099, 19.156], [-12.784, 9.476, 19.456], [-2.222, 10.87, 21.541], [-0.095, 6.935, 21.541], [-6.474, 10.87, 21.541], [-4.348, 6.935, 21.541], [-10.727, 10.87, 21.541], [-8.601, 6.935, 21.541], [-14.98, 10.87, 21.541], [-12.854, 6.935, 21.541], [-2.222, 8.246, 23.051], [-0.095, 12.181, 23.051], [-6.474, 8.246, 23.051], [-4.348, 12.181, 23.051], [-10.727, 8.246, 23.051], [-8.601, 12.181, 23.051], [-14.98, 8.246, 23.051], [-12.854, 12.181, 23.051], [-2.222, 13.493, 25.322], [-0.095, 9.558, 25.322], [-6.474, 13.493, 25.322], [-4.348, 9.558, 25.322], [-10.727, 13.493, 25.322], [-8.601, 9.558, 25.322], [-14.98, 13.493, 25.322], [-12.854, 9.558, 25.322], [-2.222, 10.87, 26.832], [-0.095, 6.935, 26.832], [-6.474, 10.87, 26.832], [-4.348, 6.935, 26.832], [-10.727, 10.87, 26.832], [-8.601, 6.935, 26.832], [-14.98, 10.87, 26.832], [-12.854, 6.935, 26.832]]}, "run_times": ["search of a film's placings with PET-MAD (168 atoms): 130 s on 16 vCPUs (AMD EPYC).", "r²SCAN+rVV10 relaxation of a slab, 5 runs (48 to 168 atoms): 58 to 806 s each on 16 vCPUs (AMD EPYC, Intel Xeon).", "r²SCAN+rVV10 levels of a slab (168 atoms): 147 s on 16 vCPUs (AMD EPYC)."]}